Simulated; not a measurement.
{"formula": "SnSb2Te3", "space_group": "P-3m1", "property": "orbital make-up of the electronic states", "method": {"name": "r²SCAN+rVV10, with Löwdin's projections of the states", "program": "our DFT code", "known_error": "In our tests on 61 crystals, our DFT code and VASP agreed within 0.05 eV on a centre and 1 point on a share nine times in ten, but another choice of orbitals often changes a share by 10 to 60% of itself, and typically moves a centre by 0.1 eV, or by 0.3 for an early metal's d and 0.7 for a metal's p."}, "notes": ["Our DFT code projects the states on free atoms' orbitals, made orthogonal by Löwdin's method, and our own script averages over energy, so counts and shares are approximate.", "A shell's centre is the mean energy of the middle 80% of its filled states, over all its element's atoms, and its marks are the means around their 10% and 90% points. Its count includes its share of the bonds, so a formally empty shell has one too.", "Energies are from the Fermi level, and states are counted down to −17 eV. A shell may have gaps between its marks, so its centre is a mean and needn't be a level. Weight in a distant band can pull a mark far out, and the centre too.", "Densities of states are of both spins, and are converged to about 5%, except beside narrow peaks and in dips. Those at the Fermi level are averaged over about 0.1 eV, so beside a steep edge they take in its tail.", "The rest of the states lies in shells that aren't named, such as most elements' outer s, or in no orbital, as between the atoms.", "These states are calculated without spin–orbit coupling, which would split Sb 5p, Sn 5p and Te 5p."], "structure": {"cell": {"a": 4.248, "c": 24.48}, "sites": [["Sn", "2d", "1/3", "2/3", 0.2062], ["Sb", "2c", 0, 0, 0.3691], ["Sb", "2d", "1/3", "2/3", 0.9683], ["Te", "2c", 0, 0, 0.1368], ["Te", "2d", "1/3", "2/3", 0.4402], ["Te", "2d", "1/3", "2/3", 0.711]], "relaxed_in": "r²SCAN+rVV10", "starting_structure": "a calculated one, made by putting other elements into a structure from the Materials Project or the Crystallography Open Database and relaxing it with the learned potential PET-OMat"}, "values": {"filled_shells": {"Sn 5s": {"electrons_per_atom": 1.7, "centre_eV": -6.46, "lower_mark_eV": -10.3, "upper_mark_eV": -0.9}, "Sn 5p": {"electrons_per_atom": 2.1, "centre_eV": null, "lower_mark_eV": null, "upper_mark_eV": -1.4}, "Sb 5s": {"electrons_per_atom": 1.9, "centre_eV": -8.96, "lower_mark_eV": -12.0, "upper_mark_eV": -2.9}, "Sb 5p": {"electrons_per_atom": 2.9, "centre_eV": -3.35, "lower_mark_eV": null, "upper_mark_eV": -1.1}, "Te 5s": {"electrons_per_atom": 1.8, "centre_eV": -11.13, "lower_mark_eV": -12.4, "upper_mark_eV": -6.6}, "Te 5p": {"electrons_per_atom": 4.2, "centre_eV": -2.64, "lower_mark_eV": -5.9, "upper_mark_eV": -0.6}}, "states_at_the_fermi_level_per_eV_per_atom": 0.5, "mean_states_per_eV_per_atom_in_ranges_from_the_fermi_level": {"−1.5 to 0 eV": 0.59, "−0.3 to 0 eV": 0.56, "0 to 0.3 eV": 0.38, "0 to 1.5 eV": 0.2}, "shares_at_the_fermi_level_percent": {"Te 5p": 58, "Sb 5p": 16, "Sn 5s": 12, "Sb 5s": 7, "Sn 5p": 4, "Te 5s": 1, "the rest": 3}, "states_at_the_fermi_level_per_eV_per_atom_of_its_element": {"Sn 5s": 0.37, "Sn 5p": 0.11, "Sb 5s": 0.097, "Sb 5p": 0.24, "Te 5s": 0.012, "Te 5p": 0.57}}, "ground_state": {"method": "r²SCAN+rVV10", "program": "our DFT code", "energy_above_hull_meV_per_atom": 23, "magnetic_order": "none"}, "notes_on_the_results": {"notes": ["Part of Sn 5p lies far down, among the s bands, which pull its lower mark down to −11.4 eV, and can pull its centre too, which comes out at −3.98 eV, so neither is given as a value.", "Part of Sb 5p lies far down, among the s bands, which pull its lower mark down to −8.5 eV, so that isn't given as a value.", "Within 1.5 eV of the Fermi level the density of states, per eV and atom and averaged over about 0.1 eV, is highest (0.74) at −1.00 eV. Within 1.5 eV of the Fermi level it is lowest (0.013) at +1.05 eV."]}, "run_times": {"this_property": ["Our DFT code, r²SCAN+rVV10 single point with density of states (12 atoms, 300 k-points, 972-point k-mesh for the density of states): 40 s on 16 vCPUs (AMD EPYC)."]}}